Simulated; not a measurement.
{"material": "amorphous Y₂O₃", "defect": "interstitial H", "method": "These results are calculated by density functional theory, in the hybrid HSE06 unless a key names another functional. The film is modelled by 6 periodic cells, with no surface, which were chosen from 12 for a low energy and a wide gap. First the learned potential PET-MAD-S 1.6 quenched them from the melt at about 600 K/ps, with springs to keep hot anions from pairing. r²SCAN then aged each by keeping whichever of over 100 local disturbances lowered it, and r²SCAN+rVV10 relaxed it to zero stress. Plain r²SCAN then relaxed its atoms once more. Each site is a random hollow of a cell. The film only relaxes about the defect, and isn't melted or annealed with it, so an impurity that was there during growth may be bonded otherwise. The search can move the defect by a bond or more, and to another place at each charge. Our plane-wave PAW DFT code relaxed each charge at fixed volume and spin, first in r²SCAN (500 eV) from distorted starts and from the neighbouring charges' structures, and then in HSE06 (450 eV) from the best of those, at the k-point (¼, ¼, ¼), with Γ too for the band edges. Spin–orbit coupling and zero-point motion are left out. Charged cells have Kumagai and Oba's correction, and vertical levels that of Gake et al., both in our own code, with the film's dielectric constants from perturbation theory in r²SCAN, at Γ in one to three of its cells.", "known_error": "In our tests, mostly on vacancies, H and main-group guests in oxides and nitrides, a site's thermodynamic level in HSE06 moved by 0.05 eV in VASP at the same structures (root mean square), by 0.2 in a cell four times as large, and by 0.2 with 60% more starts, which moved a mean of six sites by 0.1. Most hardly moved, and a few by 1 eV or more. Those starts moved HSE06's vertical levels by 0.4 eV, and formation energies in both HSE06 and r²SCAN by 0.2, apart from two sites in Si₃N₄. Where we compared them, HSE06's gaps of such cells lay from about 1.5 eV under measured ones (SiO₂ and AlN) to about 1 over (Nb₂O₅), so whether a level near an edge is in a real film's gap isn't settled.", "check_against_measurements": "In HSE06, eleven vertical levels in amorphous oxides were 0.9 eV from measured absorption, photoemission and detrapping energies (root mean square), which misses our bar of 0.6, though an absorption also has the attraction that these leave out. The error in a change was 1.2 eV, against 2.1 for predicting none. HSE06's thermodynamic levels in two silicate glasses failed against redox potentials in melts: under 80% of pairs were in order, and changes were worse than predicting none. A melt compensates each charge and these cells don't, and the errors follow the defect's charge, by about 1 eV for each unit.", "definitions": "A level is the Fermi level at which two relaxed charges are equal in energy, whatever barrier lies between them. A vertical level keeps the atoms of its first charge, and has no attraction between electron and hole. Each method's edges are its own highest filled and lowest empty levels of the same cell with nothing added. They can be tail states, and they and the film's own traps can lie on the miscoordinated atoms that a fast quench leaves. U is the level at which a charge gains an electron less that at which it loses one. It is given only at sites where every carrier is on or beside the defect, so its mean needn't be the difference of the mean levels. A carrier counts as spread if under about half of it lies in a sphere of 15 atoms' volume. So small a cell can't hold a shallow, hydrogen-like state. A state with no unpaired electron is spin-restricted. Each method has its own state of each charge, which is the lowest that it found, except that one with a spread carrier has to be 0.7 eV lower to count, and one with a carrier trapped elsewhere 0.5 eV. Charges that weren't tried can be lower, as the film itself can trap further carriers. A bond is any contact within 0.45 Å of the covalent radii's sum that no third atom bridges at over 80°. Formation energies have the Fermi level at the method's own valence edge, and exchange atoms with H₂ molecules. They leave out what the glass itself gained, where undoing the defect shows a gain. An atom's spin or share is that in its Voronoi cell.", "charges_tried": ["+1", "0", "−1"], "site": "1 of 6", "place_angstrom": [4.21, 10.06, 3.03], "the_host_cells_atoms_by_number_of_bonds_in_r2scan": {"O": {"3": 5, "4": 50, "5": 8}, "Y": {"5": 7, "6": 25, "7": 10}}, "structure_before_relaxing_made_from_the_r2scan_host": {"lattice_angstrom": [[11.447, -0.63, -0.244], [-0.638, 11.466, -0.022], [-0.244, -0.023, 11.673]], "positions_angstrom": {"O1": [-1.3, 8.05, 9.41], "O2": [4.0, 6.81, 1.07], "O3": [8.8, 2.86, 5.85], "O4": [5.78, 7.63, 10.73], "O5": [1.81, 8.59, 10.9], "O6": [0.43, 0.44, 5.36], "O7": [6.65, 5.48, 5.06], "O8": [5.07, 10.52, 9.45], "O9": [8.83, 3.55, 8.6], "O10": [-0.7, 9.16, 1.56], "O11": [3.19, 5.46, 10.07], "O12": [2.24, 10.98, 5.9], "O13": [8.28, -0.29, 6.14], "O14": [6.26, 0.09, 3.66], "O15": [3.52, 0.38, 0.17], "O16": [0.03, 3.44, 5.48], "O17": [-0.06, -0.43, 8.0], "O18": [3.64, 8.21, 5.31], "O19": [1.57, 3.21, 3.0], "O20": [1.84, 8.87, 2.62], "O21": [0.8, 0.23, 2.47], "O22": [4.72, 2.77, 2.0], "O23": [3.01, 5.08, 6.77], "O24": [7.94, 8.95, 0.89], "O25": [8.37, 0.71, 9.54], "O26": [5.53, 4.9, 7.53], "O27": [2.99, 2.26, 8.83], "O28": [9.39, 0.52, 3.33], "O29": [6.64, 1.1, 11.92], "O30": [5.51, 8.12, 3.34], "O31": [0.7, 2.22, -0.08], "O32": [1.08, 6.11, 1.84], "O33": [-0.35, 8.97, 4.67], "O34": [5.81, 2.56, 5.43], "O35": [0.27, 5.18, 10.81], "O36": [4.89, 10.85, 6.35], "O37": [9.27, 5.97, 3.02], "O38": [9.59, -0.06, 0.45], "O39": [6.35, 5.49, 1.85], "O40": [11.61, 1.63, 8.48], "O41": [9.11, 3.28, -0.02], "O42": [0.09, 5.55, 8.01], "O43": [2.23, 10.83, 8.69], "O44": [5.15, 9.82, 0.6], "O45": [5.81, 1.82, 8.56], "O46": [5.98, 4.23, 10.79], "O47": [6.59, 8.0, 6.32], "O48": [10.36, 3.0, 2.43], "O49": [-0.21, 10.53, -0.76], "O50": [1.36, 8.22, 7.58], "O51": [3.91, 5.42, 4.12], "O52": [2.92, 2.34, 5.83], "O53": [8.22, 9.22, 4.02], "O54": [7.69, 6.01, 8.68], "O55": [8.14, 9.51, 9.65], "O56": [3.49, 0.3, 3.05], "O57": [7.76, 3.11, 3.06], "O58": [9.33, 6.18, -0.13], "O59": [0.42, 6.11, 4.71], "O60": [4.09, 7.62, 8.34], "O61": [9.28, 5.51, 5.91], "O62": [2.62, 3.92, 0.46], "O63": [9.37, 8.07, 6.42], "Y64": [1.16, 10.48, 4.11], "Y65": [1.22, 10.2, 0.86], "Y66": [7.77, 1.39, 4.68], "Y67": [0.34, 4.14, 1.16], "Y68": [1.62, 0.89, 7.28], "Y69": [4.86, 6.48, 6.02], "Y70": [3.28, 9.46, 7.07], "Y71": [6.36, 11.52, 7.91], "Y72": [11.13, 6.74, 6.16], "Y73": [5.57, 5.92, 9.46], "Y74": [9.8, 5.29, 9.64], "Y75": [4.41, 0.82, 4.96], "Y76": [7.59, 4.46, 6.9], "Y77": [2.62, 1.95, 1.62], "Y78": [8.35, 4.93, 1.28], "Y79": [1.99, 4.41, 4.89], "Y80": [5.32, 0.27, 1.66], "Y81": [4.69, 4.58, 0.61], "Y82": [-2.12, 10.66, 2.46], "Y83": [8.75, 1.7, 1.48], "Y84": [0.02, 1.93, 3.84], "Y85": [0.39, 9.52, 9.13], "Y86": [10.55, 3.02, 7.24], "Y87": [8.13, 7.09, 4.72], "Y88": [9.85, 4.14, 4.25], "Y89": [2.1, 6.53, 0.02], "Y90": [10.53, 0.22, 10.05], "Y91": [3.43, 7.42, 3.22], "Y92": [7.4, 2.61, 10.11], "Y93": [9.57, 10.1, 5.76], "Y94": [6.12, 7.79, 1.3], "Y95": [7.08, 10.56, -0.57], "Y96": [2.21, 6.3, 8.28], "Y97": [4.32, 3.16, 7.29], "Y98": [4.16, 0.7, 9.82], "Y99": [1.54, 3.42, 10.1], "Y100": [4.05, 8.82, 10.4], "Y101": [8.08, 8.0, 8.1], "Y102": [6.09, 9.63, 4.83], "Y103": [5.78, 4.07, 3.63], "Y104": [9.33, 8.27, 11.15], "Y105": [-0.12, 7.55, 2.96], "H106": [4.21, 10.06, 3.03]}}, "gap_in_hse06_ev": 5.4, "gap_in_r2scan_ev": 4.39, "levels": [{"charges": "+1/0", "above_valence_edge_in_hse06_ev": 5.17, "below_conduction_edge_in_hse06_ev": 0.24, "above_valence_edge_in_r2scan_ev": 4.37, "notes_on_hse06": ["Here the spin changes on the atoms beside the H, and hardly on the H itself."]}, {"charges": "0/−1", "above_valence_edge_in_hse06_ev": 1.82, "below_conduction_edge_in_hse06_ev": 3.59, "above_valence_edge_in_r2scan_ev": 0.92, "notes_on_hse06": ["Here the spin changes on the atoms beside the H, and hardly on the H itself."]}, {"charges": "+1/−1", "above_valence_edge_in_hse06_ev": 3.49, "below_conduction_edge_in_hse06_ev": 1.91, "above_valence_edge_in_r2scan_ev": 2.64}], "u_by_charge_in_hse06_ev": {"0": -3.35}, "states_in_hse06": [{"charge": "+1", "unpaired_electrons": 0, "carriers": "on or beside the defect", "lowest_of_the_charges_tried_at_fermi_levels": "below 3.49 eV", "formation_energy_in_hse06_ev": -3.38, "formation_energy_in_r2scan_ev": -2.62, "correction_included_in_hse06_ev": 0.05, "bonds_of_the_added_H": "O at 0.97, Y at 2.62 Å", "other_minima": [{"uncorrected_energy_over_this_in_hse06_ev": 0.22, "unpaired_electrons": 0}], "unpaired_electrons_tried_in_either_method": [0], "starts": {"HSE06": 2, "r²SCAN": 29}, "largest_force_ev_per_angstrom": 0.029, "relaxed_positions_of_atoms_that_moved_over_0.15_angstrom": {"O1": [-1.28, 8.1, 9.26], "O2": [3.81, 6.74, 1.34], "O3": [8.76, 2.71, 5.89], "O4": [5.53, 7.41, 11.07], "O6": [0.48, 0.63, 5.37], "O10": [-0.78, 9.19, 1.32], "O13": [8.27, -0.55, 6.1], "O16": [-0.04, 3.68, 5.35], "O17": [0.0, -0.54, 7.8], "O18": [3.94, 8.17, 5.36], "O20": [1.64, 8.98, 2.62], "O21": [0.88, 0.39, 2.33], "O24": [7.86, 8.92, 0.68], "O26": [5.62, 4.82, 7.64], "O28": [9.38, 0.36, 3.39], "O30": [4.63, 8.83, 2.98], "O32": [0.91, 6.22, 1.81], "O33": [-0.93, 9.59, 4.08], "O37": [9.28, 5.85, 2.93], "O39": [6.32, 5.59, 1.98], "O46": [6.21, 4.38, 10.96], "O47": [6.69, 7.89, 6.16], "O49": [-0.26, 10.61, -0.91], "O53": [7.47, 8.68, 3.41], "O54": [7.75, 6.1, 8.56], "O55": [7.85, 9.44, 9.43], "O57": [7.73, 2.96, 3.13], "O58": [9.27, 6.24, -0.31], "O59": [0.96, 6.68, 4.66], "O61": [9.41, 5.34, 5.88], "O63": [9.55, 8.0, 6.13], "Y64": [1.1, 10.65, 3.98], "Y65": [1.12, 10.27, 0.76], "Y66": [7.73, 1.21, 4.73], "Y69": [4.94, 6.35, 6.07], "Y71": [6.42, 11.35, 7.97], "Y72": [11.24, 6.52, 6.22], "Y73": [5.73, 5.98, 9.5], "Y78": [8.2, 5.01, 1.01], "Y80": [5.3, 0.44, 1.66], "Y81": [4.66, 4.75, 0.62], "Y82": [-2.26, 10.51, 2.44], "Y88": [9.54, 3.97, 4.13], "Y90": [10.55, 0.39, 10.16], "Y91": [2.98, 7.31, 3.39], "Y93": [9.69, 10.15, 5.67], "Y94": [6.1, 7.88, 1.53], "Y101": [8.21, 8.03, 7.85], "Y102": [5.86, 9.5, 4.8], "Y104": [9.23, 8.33, 10.95], "Y105": [-0.26, 7.69, 2.85], "H106": [4.42, 9.36, 2.2]}}, {"charge": "0", "unpaired_electrons": 1, "carriers": "on or beside the defect", "formation_energy_in_hse06_ev": 1.79, "formation_energy_in_r2scan_ev": 1.76, "bonds_of_the_added_H": "O at 0.97, Y at 2.51, Y at 2.52 Å", "atoms_with_most_spin": [{"atom": "Y65", "spin": 0.22, "from_the_added_atom_angstrom": 3.5, "bonds": "O at 2.18, O at 2.18, O at 2.21, O at 2.26, O at 2.71 Å"}, {"atom": "H106", "spin": 0.13}, {"atom": "Y98", "spin": 0.11, "from_the_added_atom_angstrom": 4.1, "bonds": "O at 2.16, O at 2.19, O at 2.22, O at 2.30, O at 2.30 Å"}, {"atom": "Y100", "spin": 0.1, "from_the_added_atom_angstrom": 2.5, "bonds": "O at 2.13, O at 2.25, O at 2.27, O at 2.33, H at 2.52, O at 2.65 Å"}], "other_minima": [{"uncorrected_energy_over_this_in_hse06_ev": -0.44, "unpaired_electrons": 1, "carriers": "some trapped elsewhere in the film"}], "unpaired_electrons_tried_in_either_method": [1], "starts": {"HSE06": 2, "r²SCAN": 23}, "largest_force_ev_per_angstrom": 0.029, "relaxed_positions_of_atoms_that_moved_over_0.15_angstrom": {"O2": [3.91, 7.56, 0.96], "O5": [1.92, 7.86, 10.2], "O11": [3.48, 5.14, 10.1], "O15": [4.03, 1.86, -0.16], "O17": [-0.06, -0.43, 8.16], "O18": [3.86, 8.39, 5.25], "O20": [1.72, 8.85, 2.78], "O21": [0.65, 0.16, 2.63], "O22": [4.73, 2.69, 2.3], "O27": [3.01, 2.15, 8.65], "O30": [5.64, 8.13, 3.25], "O31": [0.91, 2.11, 0.05], "O32": [0.88, 6.16, 1.63], "O35": [0.44, 5.0, 10.64], "O37": [9.13, 5.95, 2.95], "O39": [6.14, 5.37, 1.69], "O41": [9.32, 3.24, -0.01], "O44": [5.18, 9.96, 0.66], "O46": [6.38, 4.23, 10.87], "O49": [-0.07, 10.39, -0.7], "O50": [1.38, 8.22, 7.41], "O51": [3.86, 5.57, 4.15], "O56": [3.38, 0.22, 2.77], "O62": [2.66, 4.12, 0.67], "Y64": [1.0, 10.41, 4.26], "Y65": [1.03, 10.29, 1.18], "Y73": [5.66, 5.81, 9.51], "Y75": [4.34, 0.87, 4.83], "Y78": [8.25, 4.86, 1.15], "Y80": [5.36, 0.59, 1.63], "Y81": [4.83, 3.91, 0.39], "Y85": [0.48, 9.4, 9.15], "Y89": [2.32, 6.29, 0.06], "Y90": [10.6, 0.04, 9.92], "Y91": [3.51, 7.57, 3.24], "Y92": [7.6, 2.56, 10.07], "Y94": [6.15, 7.63, 1.23], "Y96": [2.15, 6.35, 8.43], "Y99": [1.77, 3.21, 10.21], "Y100": [4.0, 8.71, 10.29], "H106": [4.43, 9.45, 1.02]}}, {"charge": "−1", "unpaired_electrons": 0, "lowest_of_the_charges_tried_at_fermi_levels": "above 3.49 eV", "formation_energy_in_hse06_ev": 3.6, "formation_energy_in_r2scan_ev": 2.67, "correction_included_in_hse06_ev": 0.04, "bonds_of_the_added_H": "Y at 2.37, Y at 2.41, Y at 2.51, Y at 2.66 Å", "unpaired_electrons_tried_in_either_method": [0], "starts": {"HSE06": 1, "r²SCAN": 19}, "largest_force_ev_per_angstrom": 0.026, "relaxed_positions_of_atoms_that_moved_over_0.15_angstrom": {"O2": [3.89, 7.47, 0.98], "O5": [1.94, 7.92, 10.24], "O11": [3.44, 5.15, 10.07], "O15": [3.95, 1.95, -0.26], "O18": [3.86, 8.41, 5.25], "O20": [1.73, 8.83, 2.77], "O21": [0.66, 0.14, 2.64], "O22": [4.74, 2.66, 2.27], "O27": [3.0, 2.16, 8.6], "O30": [5.68, 8.06, 3.32], "O31": [0.92, 2.11, 0.05], "O32": [0.84, 6.14, 1.62], "O35": [0.42, 4.98, 10.64], "O37": [9.14, 5.95, 2.94], "O39": [6.14, 5.38, 1.7], "O41": [9.28, 3.26, 0.0], "O44": [5.36, 9.92, 0.62], "O46": [6.37, 4.27, 10.85], "O49": [-0.04, 10.42, -0.7], "O50": [1.39, 8.23, 7.41], "O51": [3.85, 5.56, 4.15], "O55": [8.3, 9.51, 9.7], "O56": [3.38, 0.17, 2.7], "O60": [4.11, 7.53, 8.19], "O62": [2.67, 4.15, 0.68], "Y64": [1.01, 10.38, 4.27], "Y65": [1.09, 10.29, 1.18], "Y75": [4.35, 0.86, 4.79], "Y78": [8.23, 4.92, 1.13], "Y81": [4.84, 3.92, 0.4], "Y89": [2.3, 6.29, 0.06], "Y90": [10.61, 0.05, 9.91], "Y91": [3.53, 7.56, 3.23], "Y92": [7.58, 2.58, 10.08], "Y96": [2.19, 6.37, 8.43], "Y99": [1.81, 3.2, 10.21], "Y100": [3.99, 8.84, 10.57], "H106": [2.99, 10.7, -0.16]}}]}